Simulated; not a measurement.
{"formula": "Sc10Sb3As3", "space_group": "P-62m", "property": "relaxed structure and formation energy", "method": {"name": "r²SCAN", "program": "dft", "known_error": "On compounds other than oxides and halides in our tests, it missed measured formation enthalpies by 0.06 eV per atom and volumes by 1.6% on average. Its competing phases and elements may have used any of our builds. Put on one zero, their energies agreed within 0.13 meV per atom in nine of ten, but about one magnetic run in fifty ended in another state."}, "notes": ["A learned potential took the relaxation's first steps, and DFT finished it. No distortion of lower symmetry was looked for, except any that an order of spins or orbitals brings, so the crystal may be unstable against one.", "The values with spin–orbit coupling rest on a further run, with no atom moved and the spins started along c. All the others leave it out.", "The hull is built from a list of measured and predicted phases of these elements, in the same method. Most of those were relaxed by a learned potential and then loosely by DFT, which in a few left the potential's cell as it was.", "In our tests the cohesive energies of 22 transition metals missed by 0.4 eV per atom on average, and a compound carries its elements' errors in proportion.", "The states at the Fermi level are averaged over about 0.1 eV.", "A label such as Sc1 counts that element's sites, in the structure's order.", "Our list of phases has no other structure of this formula, so none was compared.", "r²SCAN can give a metal moments that are too large, or that the real one lacks, and can choose the wrong order."], "caution": "Some of these results are doubtful; see the notes after them.", "structure": {"cell": {"a": 8.216, "c": 5.798}, "sites": [["Sc", "3f", 0.2469, 0, 0], ["Sc", "3g", 0.7529, 0, 0.5], ["Sc", "4h", "1/3", "2/3", 0.2579], ["Sb", "3f", 0.6106, 0, 0], ["As", "3g", 0.3803, 0, 0.5]], "relaxed_in": "r²SCAN", "before_relaxation": {"source": "a calculated one from the Alexandria database", "space_group": "P-62m", "cell": {"a": 8.228, "c": 5.811}, "sites": [["Sc", "3f", 0.2455, 0, 0], ["Sc", "3g", 0.7532, 0, 0.5], ["Sc", "4h", "1/3", "2/3", 0.2582], ["Sb", "3f", 0.609, 0, 0], ["As", "3g", 0.3821, 0, 0.5]]}}, "values": {"formation_energy_eV_per_atom": -1.061, "energy_above_hull_meV_per_atom": 71, "cohesive_energy_eV_per_atom": 4.59, "band_gap_eV": 0.0, "states_at_fermi_level_per_eV_per_atom": 0.59, "unenhanced_sommerfeld_coefficient_mJ_per_K2_per_mol_of_atoms": 1.4, "density_g_per_cm3": 5.09, "volume_Å3_per_atom": 21.19, "magnetic_order": "ferromagnetic", "kind_of_order_is_decided_in_this_method": false, "net_moment_μB_per_formula_unit": 2.57, "formation_energy_with_spin_orbit_eV_per_atom": -1.06, "band_gap_with_spin_orbit_eV": 0.0, "states_at_fermi_level_with_spin_orbit_per_eV_per_atom": 0.6, "dimensions_of_bonding": 3, "is_polar": false, "nearest_neighbours_Å": {"Sc–As": 2.75, "Sc–Sb": 2.8, "Sc–Sc": 2.81}, "neighbours": {"Sc1": "3 Sb (2 at 2.80 and 1 at 2.99 Å), 2 As at 3.10 Å and 10 Sc (4 at 3.49, 2 at 3.51 and 4 at 3.54 Å)", "Sc2": "3 As (2 at 2.75 and 1 at 3.06 Å), 2 Sb at 3.13 Å and 10 Sc (4 at 3.45, 2 at 3.52 and 4 at 3.54 Å)", "Sc3": "8 Sc (2 at 2.81 to 2.99 and 6 at 3.45 to 3.49 Å), 3 As at 2.93 Å and 3 Sb at 2.95 Å", "Sb": "9 Sc at 2.80 to 3.13 Å", "As": "9 Sc at 2.75 to 3.10 Å"}, "lowest_mixture_of_other_formulas": [{"formula": "Sc5Sb2As", "space_group": "Pnma", "share_of_atoms": 0.75, "formation_energy_eV_per_atom": -1.095, "structure_is_by_analogy": true}, {"formula": "Sc3As2", "space_group": "Pnma", "share_of_atoms": 0.234, "formation_energy_eV_per_atom": -1.324, "structure_is_from": "the Materials Project"}, {"formula": "Sc", "share_of_atoms": 0.016}], "energy_above_that_mixture_meV_per_atom": 71}, "notes_on_the_results": {"notes": ["Through its 2 As, Sc1 shares corners with 16 Sc (Sc–As–Sc 71 to 139°). Through its 3 As, Sc2 shares edges with 4 Sc, and corners with 16 Sc (Sc–As–Sc 74 to 141°). Through its 3 As, Sc3 shares a face with 1 Sc, edges with 3 Sc, and corners with 15 Sc (Sc–As–Sc 71 to 141°). That count leaves out Sb.", "The formation energy is relative to hcp Sc (ferromagnetic in r²SCAN, unlike the real metal; the moments lower that metal by about 40 meV per Sc atom), rhombohedral Sb and black As (not its usual form).", "The magnetic order is undecided, since the lowest states are too close to rank with confidence."]}, "run_times": {"relaxation_and_ground_state": ["The learned potential PET-MAD, first guess at the structure, which DFT may not use (16 atoms): 8 s on 4 vCPUs (AMD EPYC).", "r²SCAN single point, 3 runs (16 atoms): from 38 s (36 k-points, spin-polarised) to 89 s (150 k-points, spin-polarised, light settings) on 4 vCPUs (Intel Xeon), summing to 2.8 min.", "r²SCAN single point, 13 runs (spin-polarised): from 10 s (16 atoms, 150 k-points, light settings) to 2.2 min (32 atoms, 75 k-points, light settings) on 16 vCPUs, summing to 11 min.", "r²SCAN relaxation, 2 runs (16 atoms, spin-polarised): 29 s (175 k-points, 6 steps) and 49 s (324 k-points, 4 steps) on 16 vCPUs (AMD EPYC).", "r²SCAN single point, 8 runs (spin-polarised, light settings): from 33 s (16 atoms, 150 k-points) to 36 min (64 atoms, 72 k-points) on 16 vCPUs, summing to 50 min.", "r²SCAN single point with band energies (16 atoms, 324 k-points, bands at 78 k-points, spin-polarised): 51 s on 16 vCPUs (AMD EPYC).", "r²SCAN single point with density of states (16 atoms, 80 k-points, 640-point k-mesh for the density of states, spin-polarised): 58 s on 16 vCPUs (Intel Xeon).", "r²SCAN+SOC single point with density of states (16 atoms, 80 k-points, 640-point k-mesh for the density of states): 85 s on 16 vCPUs (AMD EPYC).", "Together these used 18 vCPU-hours."]}}